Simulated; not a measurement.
{"formula": "Y3RuB7", "space_group": "Cmcm", "property": "orbital make-up of the electronic states", "method": {"name": "r²SCAN, with Löwdin's projections of the states", "program": "our DFT code", "known_error": "In our tests on 61 crystals, our DFT code and VASP agreed within 0.05 eV on a centre and 1 point on a share nine times in ten, but another choice of orbitals often changes a share by 10 to 60% of itself, and typically moves a centre by 0.1 eV, or by 0.3 for an early metal's d and 0.7 for a metal's p."}, "notes": ["Our DFT code projects the states on free atoms' orbitals, made orthogonal by Löwdin's method, and our own script averages over energy, so counts and shares are approximate.", "A shell's centre is the mean energy of the middle 80% of its filled states, over all its element's atoms, and its marks are the means around their 10% and 90% points. Its count includes its share of the bonds, so a formally empty shell has one too.", "Energies are from the Fermi level, and states are counted down to −12 eV, or −17 for Y 4d and B 2p. A shell may have gaps between its marks, so its centre is a mean and needn't be a level. Weight in a distant band can pull a mark far out, and the centre too.", "Densities of states are of both spins, and are converged to about 5%, except beside narrow peaks and in dips. Those at the Fermi level are averaged over about 0.1 eV, so beside a steep edge they take in its tail.", "The rest of the states lies in shells that aren't named, such as most elements' outer s, or in no orbital, as between the atoms. Most metals' empty p shells aren't projected on, so their neighbours' counts and shares take in part of that weight.", "The d shell of Y is wide enough to take in part of the neighbours' states, so its weight in the filled states and at the Fermi level can be too high."], "structure": {"cell": {"a": 3.517, "b": 15.734, "c": 9.334}, "sites": [["Y", "4c", 0, 0.2442, 0.25], ["Y", "8f", 0, 0.1056, 0.5602], ["Ru", "4c", 0, 0.0542, 0.25], ["B", "4c", 0, 0.4578, 0.25], ["B", "8f", 0, 0.2726, 0.5353], ["B", "8f", 0, 0.3689, 0.6514], ["B", "8f", 0, 0.479, 0.5972]], "relaxed_in": "r²SCAN", "starting_structure": "a calculated one from the Alexandria database"}, "values": {"filled_shells": {"Y 4d": {"electrons_per_atom": 2.0, "centre_eV": -3.34, "lower_mark_eV": -8.7, "upper_mark_eV": -0.6}, "Ru 4d": {"electrons_per_atom": 7.0, "centre_eV": -3.56, "lower_mark_eV": -7.1, "upper_mark_eV": -1.6}, "B 2p": {"electrons_per_atom": 2.4, "centre_eV": -4.07, "lower_mark_eV": -8.6, "upper_mark_eV": -1.6}}, "states_at_the_fermi_level_per_eV_per_atom": 0.22, "mean_states_per_eV_per_atom_in_ranges_from_the_fermi_level": {"−1.5 to 0 eV": 0.21, "−0.3 to 0 eV": 0.15, "0 to 0.3 eV": 0.21, "0 to 1.5 eV": 0.27}, "shares_at_the_fermi_level_percent": {"Y 4d": 58, "B 2p": 18, "Ru 4d": 17, "the rest": 6}, "states_at_the_fermi_level_per_eV_per_atom_of_its_element": {"Y 4d": 0.47, "Ru 4d": 0.41, "B 2p": 0.062}}, "ground_state": {"method": "r²SCAN", "program": "our DFT code", "energy_above_hull_meV_per_atom": 0, "magnetic_order": "none"}, "notes_on_the_results": {"notes": ["Within 1.5 eV of the Fermi level the density of states, per eV and atom and averaged over about 0.1 eV, is highest (0.38) at the lower end of that range. Within 1.5 eV of the Fermi level it is lowest (0.14) at −0.20 eV."]}, "run_times": {"this_property": ["Our DFT code, r²SCAN single point with density of states (22 atoms, 400 k-points, 2,527-point k-mesh for the density of states): 62 s on 16 vCPUs (AMD EPYC)."]}}